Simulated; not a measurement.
{"material": "amorphous B₆₇N₃₃ at 2.157 g/cm³", "family": "covalent amorphous films", "design": {"base": "B", "second": "N", "second_percent": 33, "third": null, "third_percent": 0, "fourth": null, "fourth_percent": 0, "packing": 68}, "nominal_atomic_percent": {"B": 67.0, "N": 33.0}, "method": "One cell of this glass, which learned potentials quenched from the melt and DFT then relaxed. One cell's values scatter about the glass's. Springs hindered gas molecules from forming while it was hot, and where there is Si they also hinder any O from bonding to C or H. The density is an input. So fast a quench leaves far more dangling bonds than a real film has, and the composition may really crystallise or unmix. VASP then calculated the cells in r²SCAN+rVV10 at one k-point, without spin. A cell counts as relaxed if no force is over 0.15 eV/Å. A learned potential proposes how the ions follow a strain or a field, and directions in which it slides are pinned. That can leave one cell's modulus a fifth too high. The moduli are Voigt's averages, an upper bound. Neighbours are counted within 0.4 Å of the sum of their covalent radii but not across four-membered rings, and their means are over the atoms other than hydrogen. The mean bond length averages each kind of bond's median, and leaves out bonds to hydrogen. The formation energy is from the elements' crystals and molecules, whose runs had their own cutoff and k-meshes, with no correction. The electrons' responses are plain r²SCAN's. The spectrum is of independent electrons on a finer mesh, with the empty bands raised by HSE06's shift. The index is at 633 nm, from ε∞ in a finite field, with that spectrum's dispersion. A defect's absorption can pull a cell's index below √ε∞.", "check_against_measurements": {"summary": "Against measurements on deposited films, at their measured densities, this method's mean error, and its root-mean-square error in a change, were: Young's modulus 15% high and 31% (9 cases, and 4 with no value); index 31% high and 76% (10 cases, and 7 with no value); dielectric constant κ 4% low and 23% (13 cases, and 1 with no value). Over amorphous materials of all sorts, they were 1% high and 2% for 50 bond lengths, and 1% high and 13% for 53 coordination numbers. The index did no better than predicting no change. No formation energy or thermal conductivity was compared.", "properties": {"Young's modulus": {"bar": "missed, with an error in a change of 31%, against a bar of 22% and 143% for predicting no change", "least_change_taken_as_resolved": "37%"}, "dielectric constant κ": {"bar": "missed, with an error in a change of 23%, against a bar of 15% and 40% for predicting no change", "least_change_taken_as_resolved": "27%"}, "mean bond length": {"bar": "missed, with an error in a change of 2.7% among films, against a bar of 2% and 22% for predicting no change", "least_change_taken_as_resolved": "4%"}, "mean coordination number": {"bar": "missed, with an error in a change of 13% (15% among films), against a bar of 10% and 69% for predicting no change", "least_change_taken_as_resolved": "17%"}}, "failed": {"refractive index": "an error in a change of 76%, against a bar of 3.5% and 18% for predicting no change"}}, "atoms_in_the_cell": {"B": 67, "N": 33}, "density_g_per_cm3": 2.157, "youngs_modulus_gpa": 233.448, "mean_coordination": 3.92, "mean_bond_length_angstrom": 1.619, "formation_energy_ev_per_atom": -0.551, "pressure_gpa": -1.977, "bulk_modulus_gpa": 133.456, "shear_modulus_gpa": 96.589, "electronic_dielectric_constant": 5.488, "hse06_gap_between_levels_at_gamma_ev": 1.538, "failures": [], "structure_from_the_learned_potential": {"cubic_cell_side_angstrom": 9.703, "positions_angstrom": {"B": [[5.609, 0.517, 8.25], [2.297, 8.179, 0.926], [0.549, 3.587, 9.294], [3.236, 9.378, 7.595], [4.078, 0.354, 0.371], [3.001, 3.272, 0.111], [3.477, 1.985, 4.047], [8.204, 8.334, 7.231], [0.978, 2.353, 8.105], [2.111, 0.82, 5.697], [0.893, 8.942, 7.203], [5.383, 4.72, 6.681], [1.11, 1.438, 3.631], [9.444, 5.006, 1.784], [0.776, 6.425, 2.337], [7.757, 5.251, 2.369], [2.74, 1.174, 8.812], [1.515, 4.917, 9.657], [8.341, 2.182, 1.02], [7.313, 2.05, 2.351], [9.075, 2.921, 8.084], [6.367, 2.427, 6.993], [5.937, 2.359, 4.419], [9.05, 0.603, 0.07], [6.427, 9.274, 1.774], [5.055, 1.478, 2.383], [3.271, 5.71, 7.066], [0.71, 7.704, 1.07], [2.711, 9.353, 9.354], [7.567, 6.952, 2.713], [7.742, 8.287, 4.841], [3.11, 6.98, 3.04], [9.192, 9.386, 3.115], [2.577, 7.837, 8.316], [8.485, 3.554, 9.63], [5.748, 8.114, 0.024], [7.915, 1.858, 8.924], [1.426, 2.448, 0.613], [4.699, 7.66, 1.459], [9.184, 5.511, 4.666], [7.813, 4.233, 6.348], [7.008, 6.864, 9.515], [6.854, 6.424, 5.374], [4.588, 1.092, 6.066], [8.154, 5.167, 0.546], [0.674, 4.04, 6.359], [1.849, 5.846, 4.778], [0.22, 1.452, 1.352], [5.456, 7.708, 3.505], [9.436, 0.322, 5.464], [9.021, 8.597, 0.446], [9.685, 3.301, 1.202], [9.41, 1.104, 8.105], [5.326, 6.504, 0.342], [7.493, 8.006, 1.179], [2.722, 2.057, 1.741], [3.868, 5.787, 9.395], [1.079, 1.002, 9.323], [0.473, 6.055, 0.558], [3.122, 3.355, 7.497], [7.433, 4.231, 3.678], [9.032, 6.174, 3.129], [4.282, 6.339, 5.166], [9.035, 7.991, 2.196], [6.804, 6.205, 1.312], [8.202, 7.704, 8.77], [0.165, 7.417, 9.135]], "N": [[6.395, 0.952, 2.196], [1.89, 6.372, 3.398], [4.301, 6.978, 3.891], [1.735, 3.223, 7.06], [9.039, 3.708, 6.823], [6.825, 7.387, 4.028], [3.278, 7.554, 1.714], [5.351, 9.481, 9.523], [8.639, 9.356, 4.473], [2.338, 2.103, 3.163], [3.443, 2.468, 8.678], [5.322, 8.578, 2.403], [4.031, 4.425, 7.157], [5.771, 1.896, 5.767], [5.511, 5.938, 5.853], [3.381, 1.352, 5.313], [7.144, 2.838, 3.648], [1.113, 7.868, 8.068], [2.966, 4.722, 0.16], [4.583, 0.254, 7.231], [3.968, 1.28, 1.452], [4.798, 2.248, 3.551], [7.652, 7.665, 6.099], [6.621, 1.549, 8.125], [9.244, 9.625, 6.935], [0.874, 1.114, 5.024], [0.26, 0.815, 2.68], [0.697, 5.082, 5.298], [2.954, 6.082, 5.688], [3.236, 6.514, 8.245], [6.549, 3.892, 6.941], [2.089, 9.532, 6.681], [7.808, 5.072, 5.113]]}}, "structure_relaxed_by_dft": {"cubic_cell_side_angstrom": 9.703, "positions_angstrom": {"B": [[5.622, 0.49, 8.2], [2.319, 8.219, 0.929], [0.571, 3.595, 9.309], [3.191, 9.405, 7.624], [4.031, 0.344, 0.354], [3.022, 3.297, 0.023], [3.451, 1.992, 4.049], [8.181, 8.427, 7.243], [1.029, 2.349, 8.147], [2.065, 0.85, 5.713], [0.857, 8.938, 7.184], [5.388, 4.722, 6.677], [1.086, 1.443, 3.633], [9.455, 4.996, 1.795], [0.776, 6.452, 2.333], [7.743, 5.268, 2.395], [2.869, 1.138, 8.69], [1.545, 4.926, 9.64], [8.342, 2.165, 1.014], [7.308, 2.052, 2.361], [9.105, 2.91, 8.078], [6.374, 2.416, 6.989], [5.916, 2.371, 4.414], [9.07, 0.588, 0.063], [6.473, 9.269, 1.834], [5.032, 1.469, 2.392], [3.242, 5.7, 7.058], [0.734, 7.718, 1.094], [2.583, 9.419, 9.343], [7.598, 6.97, 2.735], [7.741, 8.308, 4.861], [3.113, 6.958, 3.033], [9.199, 9.361, 3.131], [2.56, 7.821, 8.253], [8.495, 3.563, 9.633], [5.641, 8.079, 9.582], [7.924, 1.853, 8.923], [1.444, 2.428, 0.578], [4.692, 7.671, 1.485], [9.185, 5.499, 4.666], [7.818, 4.217, 6.34], [7.02, 6.865, 9.539], [6.859, 6.435, 5.389], [4.569, 1.099, 6.062], [8.146, 5.192, 0.563], [0.681, 4.013, 6.343], [1.849, 5.837, 4.777], [0.223, 1.449, 1.364], [5.458, 7.709, 3.52], [9.393, 0.369, 5.459], [9.031, 8.588, 0.49], [0.001, 3.282, 1.208], [9.425, 1.093, 8.111], [5.333, 6.521, 0.356], [7.568, 8.057, 1.295], [2.697, 1.967, 1.754], [3.885, 5.792, 9.391], [1.134, 0.931, 9.303], [0.53, 6.056, 0.572], [3.153, 3.357, 7.46], [7.424, 4.263, 3.701], [9.042, 6.164, 3.141], [4.286, 6.33, 5.163], [9.086, 7.935, 2.256], [6.802, 6.214, 1.325], [8.129, 7.788, 8.797], [0.177, 7.425, 9.173]], "N": [[6.372, 0.965, 2.192], [1.888, 6.366, 3.397], [4.311, 6.945, 3.875], [1.746, 3.222, 7.067], [9.044, 3.677, 6.805], [6.827, 7.397, 4.052], [3.28, 7.545, 1.707], [5.305, 9.431, 9.463], [8.603, 9.391, 4.474], [2.317, 2.083, 3.158], [3.496, 2.476, 8.632], [5.331, 8.573, 2.416], [4.038, 4.44, 7.139], [5.761, 1.899, 5.765], [5.515, 5.952, 5.868], [3.35, 1.378, 5.329], [7.11, 2.868, 3.641], [1.068, 7.851, 8.071], [3.032, 4.709, 0.177], [4.597, 0.226, 7.2], [3.948, 1.24, 1.46], [4.77, 2.257, 3.547], [7.678, 7.684, 6.126], [6.637, 1.534, 8.117], [9.201, 9.65, 6.93], [0.832, 1.162, 5.034], [0.268, 0.79, 2.679], [0.702, 5.062, 5.29], [2.954, 6.078, 5.68], [3.194, 6.491, 8.248], [6.553, 3.879, 6.932], [2.029, 9.515, 6.649], [7.803, 5.078, 5.116]]}}, "run_times": ["melt and quenches on learned NEPs in LAMMPS, and an anneal on PET-MAD-S 1.6, 6 runs (100 atoms): 5,271 to 5,861 s each on 4 vCPUs (AMD EPYC).", "r²SCAN+rVV10 relaxation in VASP, 5 runs (100 atoms): 423 to 966 s each on 16 vCPUs (AMD EPYC).", "r²SCAN response to a field in VASP, 4 runs (100 atoms): 633 to 1,695 s each on 16 vCPUs (AMD EPYC, Intel Xeon).", "r²SCAN response to a field in VASP (again, by damped steps, as the Born charges had missed their sum rule), with no result: 4,628 s on 16 vCPUs (AMD EPYC).", "r²SCAN+rVV10 force constants in VASP, 4 runs (100 atoms): 361 to 597 s each on 16 vCPUs (AMD EPYC, Intel Xeon).", "r²SCAN+rVV10 elastic constants in VASP, 5 runs (100 atoms): 625 to 1,078 s each on 16 vCPUs (AMD EPYC, Intel Xeon).", "HSE06 levels in VASP, 4 runs (100 atoms): 50 to 71 s each on 16 vCPUs (AMD EPYC).", "r²SCAN optical spectrum in VASP, 4 runs (100 atoms): 267 to 278 s each on 16 vCPUs (AMD EPYC).", "r²SCAN response to a field in VASP (again, by damped steps, as the Born charges had missed their sum rule) (100 atoms): 2,973 s on 16 vCPUs (AMD EPYC)."]}